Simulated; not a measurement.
{"formula": "Cs2SeBr4Cl2", "space_group": "I4/mmm", "property": "effective masses", "method": {"name": "r²SCAN+rVV10 without spin–orbit coupling or phonons, as the bare bands' conductivity masses, averaged over each edge's carriers at 300 K", "program": "The DFT code and BoltzTraP2 26.3.1", "known_error": "In our tests against HSE06 with spin–orbit coupling, r²SCAN's mean masses were 8% off for the electrons of 12 semiconductors and 13% off for the holes of nine, which were mostly too light."}, "notes": ["A carrier's mass is the harmonic mean over directions.", "The distance to the next band is the least at one k-point, among the states within 0.1 eV of the edge.", "Values are capped at 50 mₑ. A heavier mass is only rough, and the interpolation's noise can make it far too light.", "Coordinates of k are in the reciprocal axes of the conventional cell.", "The remaining notes are on the crystal's structure and ground state.", "The gap of a halide in r²SCAN+rVV10 is typically 25 to 35% too narrow, by our tests."], "caution": "Some of these results are doubtful; see the notes after them.", "values": {"electron_mass_mₑ": 0.48, "electron_masses_by_direction_mₑ": {"in the ab plane": 0.4, "along c": 0.8}, "electron_density_of_states_mass_mₑ": 1.2, "effective_density_of_conduction_states_at_300_K_per_cm3": 3.4e+19, "conduction_bottom_at": "zone-boundary point k = (0.5, 0, 0.5)", "distance_to_the_next_conduction_band_eV": 1.04, "hole_mass_mₑ": 1.3, "hole_masses_by_direction_mₑ": {"in the ab plane": 0.85, "along c": "over 50"}, "hole_density_of_states_mass_mₑ": 2.8, "effective_density_of_valence_states_at_300_K_per_cm3": 1.2e+20, "valence_top_at": "Γ", "distance_to_the_next_valence_band_eV": 0.29}, "structure": {"cell": {"a": 7.415, "c": 10.645}, "sites": [["Cs", "4d", 0, 0.5, 0.25], ["Se", "2a", 0, 0, 0], ["Br", "8h", 0.2467, 0.2467, 0], ["Cl", "4e", 0, 0, 0.2281]], "relaxed_in": "r²SCAN+rVV10", "starting_structure": "a calculated one from the Alexandria database"}, "ground_state": {"method": "r²SCAN+rVV10", "program": "dft", "energy_above_hull_meV_per_atom": 4, "magnetic_order": "none"}, "notes_on_the_results": {"notes": ["Holes, whose edge lies at Γ: 0.85 mₑ in the ab plane and 120 along c, with a harmonic mean of 1.27. Their density-of-states mass, with all bands and valleys, is 2.76 mₑ. At the edge's own wavevector, the next band lies 0.42 eV lower. Among the states within 0.1 eV of the edge, that vertical distance falls to about 0.29 eV.", "HSE06 puts the valence top at zone-boundary point k = (0.5, 0.5, 0.5), so the holes' masses may differ from these."]}, "run_times": {"this_property": ["r²SCAN+rVV10 single point with band energies (9 atoms, 3×3×3 k-mesh, bands at 27 k-points): 13 s on 4 vCPUs (Intel Xeon).", "r²SCAN+rVV10 single point with band energies, 5 runs (9 atoms, 3×3×3 k-mesh): from 9 s (bands at 80 k-points) to 13 s (bands at 166 k-points) on 16 vCPUs, summing to 55 s.", "BoltzTraP2, band interpolation and Boltzmann transport (9 atoms, 4 bands, 483 irreducible k-points): 16 s on 4 vCPUs (AMD EPYC).", "Together these used 17 vCPU-minutes."]}}